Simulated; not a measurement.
{"formula": "Ca3GeO", "space_group": "Pnma", "property": "band gap under pressure", "method": {"name": "r²SCAN, from cells of slightly less and more volume with the shape and atoms relaxed, at 0 K", "program": "dft", "known_error": "In our tests of r²SCAN on nine mostly stiff crystals without moments, the gap's dE/d ln V was on average 1.0 eV from the measured one and its dE/dP 7 meV per GPa, though a soft crystal's error per GPa can be many times that."}, "caution": "Some of these results are doubtful; see the notes after them.", "structure": {"cell": {"a": 6.649, "b": 9.413, "c": 6.669}, "sites": [["Ca", "4c", 0.002, 0.25, 0.0384], ["Ca", "8d", 0.2353, 0.0195, 0.7352], ["Ge", "4c", 0.4934, 0.25, -0.0011], ["O", "4a", 0, 0, 0]], "relaxed_in": "r²SCAN", "starting_structure": "a measured one from the Crystallography Open Database"}, "values": {"gap_slope_with_pressure_meV_per_GPa": -36.4, "gap_slope_with_log_volume_eV": 2.29, "least_direct_gap_slope_with_log_volume_eV": 2.29, "hydrostatic_bulk_modulus_GPa": 62.9}, "ground_state": {"method": "r²SCAN", "program": "dft", "energy_above_hull_meV_per_atom": 0, "band_gap_eV": 0.43, "magnetic_order": "none"}, "notes_on_the_results": {"notes": ["With 2% less and more volume (steps of 0.02 in ln V), and the shape and atoms relaxed, the pressure changes by +1.31 and −1.20 GPa, which is a bulk modulus of 62.9 GPa. Each 1% of volume changes a by 0.34%, b by 0.35% and c by 0.32%.", "The r²SCAN gap changes by −46 meV when squeezed and by +46 meV when stretched, so dE/d ln V is 2.29 eV and dE/dP is −36.4 meV per GPa.", "The gap stays direct, so the least direct gap has nearly the same slope.", "Its elastic constants didn't settle whether the structure is mechanically stable, and these results are for it with its symmetry kept.", "The remaining notes are on the crystal's structure and ground state.", "In r²SCAN, a gap as narrow as this crystal's is often half the real one, or less."]}, "run_times": {"this_property": ["r²SCAN relaxation in a fixed cell, 6 runs (20 atoms, 96 k-points): from 9 s (1 step) to 2.0 min (7 steps) on 16 vCPUs (AMD EPYC), summing to 6.4 min.", "r²SCAN single point with band energies, 3 runs (20 atoms, 72 k-points, bands at 52 k-points): 21 to 25 s each on 16 vCPUs, summing to 70 s.", "Together these used 2.0 vCPU-hours."]}}